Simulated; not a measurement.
{"formula": "Y2ZrN3", "space_group": "I4/mmm", "property": "orbital make-up of the electronic states", "method": {"name": "r²SCAN, with Löwdin's projections of the states", "program": "our DFT code", "known_error": "In our tests on 61 crystals, our DFT code and VASP agreed within 0.05 eV on a centre and 1 point on a share nine times in ten, but another choice of orbitals often changes a share by 10 to 60% of itself, and typically moves a centre by 0.1 eV, or by 0.3 for an early metal's d and 0.7 for a metal's p."}, "notes": ["Our DFT code projects the states on free atoms' orbitals, made orthogonal by Löwdin's method, and our own script averages over energy, so counts and shares are approximate.", "A shell's centre is the mean energy of the middle 80% of its filled states, over all its element's atoms, and its marks are the means around their 10% and 90% points. Its count includes its share of the bonds, so a formally empty shell has one too.", "What a shell has below the lowest energy that is counted, as in the 2s bands of N, O and F, is left out, so its count can be short.", "Energies are from the Fermi level, and states are counted down to −12 eV. A shell may have gaps between its marks, so its centre is a mean and needn't be a level. Weight in a distant band can pull a mark far out, and the centre too.", "Densities of states are of both spins, and are converged to about 5%, except beside narrow peaks and in dips. Those at the Fermi level are averaged over about 0.1 eV, so beside a steep edge they take in its tail.", "The rest of the states lies in shells that aren't named, such as most elements' outer s, or in no orbital, as between the atoms. Most metals' empty p shells aren't projected on, so their neighbours' counts and shares take in part of that weight.", "The d shell of Y is wide enough to take in part of the neighbours' states, so its weight in the filled states and at the Fermi level can be too high."], "caution": "The crystal's structure or ground state is in some doubt; see the notes after the results.", "values": {"filled_shells": {"Y 4d": {"electrons_per_atom": 1.5, "centre_eV": -3.82, "lower_mark_eV": -5.4, "upper_mark_eV": -1.4}, "Zr 4d": {"electrons_per_atom": 2.3, "centre_eV": -3.96, "lower_mark_eV": -5.6, "upper_mark_eV": -0.7}, "N 2p": {"electrons_per_atom": 4.2, "centre_eV": -3.98, "lower_mark_eV": -5.3, "upper_mark_eV": -2.8}}, "states_at_the_fermi_level_per_eV_per_atom": 0.18, "mean_states_per_eV_per_atom_in_ranges_from_the_fermi_level": {"−1.5 to 0 eV": 0.1, "−0.3 to 0 eV": 0.17, "0 to 0.3 eV": 0.21, "0 to 1.5 eV": 0.28}, "shares_at_the_fermi_level_percent": {"Y 4d": 41, "Zr 4d": 39, "N 2p": 18, "the rest": 3}, "states_at_the_fermi_level_per_eV_per_atom_of_its_element": {"Y 4d": 0.23, "Zr 4d": 0.43, "N 2p": 0.066}}, "structure": {"cell": {"a": 3.384, "c": 14.302}, "sites": [["Y", "4e", 0, 0, 0.3352], ["Zr", "2a", 0, 0, 0], ["N", "2b", 0, 0, 0.5], ["N", "4e", 0, 0, 0.1592]], "relaxed_in": "r²SCAN", "starting_structure": "a calculated one from the Alexandria database"}, "ground_state": {"method": "r²SCAN", "program": "our DFT code", "energy_above_hull_meV_per_atom": 33, "magnetic_order": "none"}, "notes_on_the_results": {"notes": ["Within 1.5 eV of the Fermi level the density of states, per eV and atom and averaged over about 0.1 eV, is highest (0.42) at the upper end of that range. Within 1.5 eV of the Fermi level it is lowest (0.034) at the lower end of that range.", "The remaining notes are on the crystal's structure and ground state.", "Another structure of this formula, one from OQMD in space group P-3m1, lies 27 meV per atom below the crystal."]}, "run_times": {"this_property": ["Our DFT code, r²SCAN single point with density of states (6 atoms, 11×11×11 k-mesh, 20×20×20 k-mesh for the density of states): 12 s on 16 vCPUs (AMD EPYC)."]}}